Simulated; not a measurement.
{"formula": "Ti6NSe2", "space_group": "C2/m", "property": "optical response and colour of a metal", "method": {"name": "r²SCAN", "program": "dft", "known_error": "In our tests on 21 metals, its reflectance near 633 nm missed the measured one by 4 percentage points in the median, but by 19 to 28 in copper, TiN and AuAl₂, and in an earlier test by 38 in VN."}, "notes": ["The spectrum is that of independent particles, without local fields or spin–orbit coupling. The free electrons' damping isn't calculated, but taken as 0.1 eV. The transitions between bands are smeared by 0.1 eV, and their lifetimes, which would smooth peaks and dips, are left out.", "A reflectance is a flat surface's at normal incidence, and the colour is that of its mirror reflection in daylight. They and ε are means over polarisations. The film is free-standing and has that mean ε, and the sunlight is AM1.5G. The sphere is far smaller than the wavelength, and a value for a range is a mean over photon energy.", "The lowest plasmon is taken as the first energy at which ε₁ rises through zero with an ε₂ under 2, or under 5 if that zero is sharp. The strongest peak of energy loss can lie far higher. Over 8 eV ε₁ often grazes zero, so the plasmon can be many eV wide, and another zero could have counted. Its energy hasn't been tested against measurement."], "values": {"unscreened_plasma_energy_of_free_electrons_eV": 2.44, "least_unscreened_plasma_energy_over_polarisations_eV": 2.23, "polarisation_of_plasmon_and_onset": "in the direction in which the crystal conducts best", "lowest_plasmon_eV": 20.47, "interband_onset_eV": null, "reflectance_percent": {"450 nm": 51, "550 nm": 54, "633 nm": 56, "650 nm": 57}, "permittivity_at_633_nm": {"ε1": -1.3, "ε2": 22}, "interband_ε2": {"0.5 eV": 67, "0.75 eV": 52, "1 eV": 40, "1.25 eV": 33, "1.5 eV": 30, "2 eV": 21, "3 eV": 14, "5 eV": 7.7}, "plasmonic_quality_−ε1/ε2_at_633_nm": 0.06, "colour_CIELAB": {"L*": 79, "a*": 0, "b*": 3, "C*": 3}, "sunlight_absorbed_by_an_opaque_piece_percent": 42, "daylight_through_a_10_nm_film_percent": 23, "width_of_hyperbolic_range_eV": 0.0, "absorption_of_a_small_sphere_in_water_um2_per_um3": {"400 to 700 nm": 15, "700 to 1350 nm": 4.5}, "mean_interband_ε2_from_800_to_2500_nm": 43}, "structure": {"cell": {"a": 10.227, "b": 3.289, "c": 7.814, "beta": 91.18}, "sites": [["Ti", "4i", 0.0435, 0, 0.7386], ["Ti", "4i", 0.3605, 0, 0.5581], ["Ti", "4i", 0.3733, 0, 0.9574], ["N", "2a", 0, 0, 0], ["Se", "4i", 0.2542, 0, 0.2465]], "relaxed_in": "r²SCAN", "starting_structure": "a calculated one from the Alexandria database"}, "ground_state": {"method": "r²SCAN", "program": "dft", "energy_above_hull_meV_per_atom": 45, "magnetic_order": "none"}, "notes_on_the_results": {"notes": ["The free electrons' plasma energy is 2.44 eV (2.7 along b, 2.4 at 23° from c and 2.2 at 22° from a). The plasmon is given for light polarised in the direction in which the crystal conducts best. That polarisation's ε₁ first rises through zero at 0.45 eV, but with an ε₂ of 67 that is too damped to count as a plasmon. The lowest zero that is sharp, or has little loss, is the plasmon at 20.47 eV.", "For light polarised in the direction in which the crystal conducts best, the ε₂ of the transitions between bands is already over 1 at 0.3 eV, the lowest energy that is looked at, so no onset is given. A clear window, in which it stays under 1 just above the plasmon, is looked for only where the plasmon lies under 5 eV.", "At 633 nm, by axis, ε is −3.3 + 22i along b, −1.9 + 24i at 30° from a and 1.5 + 19i at 28° from c. Depending on the polarisation, the reflectance runs from 52 to 58%, a contrast of 6 points.", "The absorption of a small sphere of it in water has no strong, clear peak between 0.5 and 5 eV, but rises to 59 μm² per μm³ by 5 eV. The sphere's plasmon needs ε₁ near −3.5 and a small ε₂.", "From 1.35 eV to 2.58 eV, ε₁ is negative for one polarisation and positive for another, and that is the widest of several such stretches. But to count as hyperbolic it has to be larger in size than ε₂ in both, and no such range is 0.05 eV wide. Within that stretch it comes nearest at 2.24 eV, where ε is −3.1 + 18i along b and 3.1 + 18i at 30° from c."]}, "run_times": {"this_property": ["r²SCAN single point with independent-particle optics (9 atoms, 432 k-points, 216-point k-mesh for the optics, 127 bands, k·p interpolation between the k-points): 57 s on 4 vCPUs (AMD EPYC)."]}}